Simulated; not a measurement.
{"formula": "CdSnO3", "space_group": "R-3", "property": "band gap under pressure", "method": {"name": "r²SCAN, from cells of slightly less and more volume with the shape and atoms relaxed, at 0 K", "program": "dft", "known_error": "In our tests of r²SCAN on nine mostly stiff crystals without moments, the gap's dE/d ln V was on average 1.0 eV from the measured one and its dE/dP 7 meV per GPa, though a soft crystal's error per GPa can be many times that."}, "notes": ["The slopes leave out spin–orbit coupling, which can change them.", "The remaining notes are on the crystal's structure and ground state.", "The gap of an oxide of Zn, Cd, In or tetravalent Sn in r²SCAN is often half the real one."], "structure": {"cell": {"a": 5.476, "c": 15.021}, "sites": [["Cd", "6c", 0, 0, 0.1343], ["Sn", "6c", 0, 0, 0.3458], ["O", "18f", 0.0202, 0.3847, 0.9235]], "relaxed_in": "r²SCAN", "starting_structure": "a calculated one from the Materials Project"}, "values": {"gap_slope_with_pressure_meV_per_GPa": 34.0, "gap_slope_with_log_volume_eV": -5.01, "least_direct_gap_slope_with_log_volume_eV": -4.94, "hydrostatic_bulk_modulus_GPa": 147}, "measured": ["Measured on CdSnO3 (phase not stated): bulk modulus 185 GPa."], "ground_state": {"method": "r²SCAN", "program": "dft", "energy_above_hull_meV_per_atom": 1, "band_gap_eV": 1.8, "band_gap_with_spin_orbit_eV": 1.8, "magnetic_order": "none"}, "notes_on_the_results": {"notes": ["With 2% less and more volume (steps of 0.02 in ln V), and the shape and atoms relaxed, the pressure changes by +3.08 and −2.81 GPa, which is a bulk modulus of 147 GPa. Each 1% of volume changes a by 0.22% and c by 0.56%.", "The r²SCAN gap changes by +100 meV when squeezed and by −101 meV when stretched, so dE/d ln V is −5.01 eV and dE/dP is 34.0 meV per GPa.", "The least direct gap changes by +98 meV when squeezed and by −100 meV when stretched, so its dE/d ln V is −4.94 eV and its dE/dP is 33.5 meV per GPa."]}, "run_times": {"this_property": ["r²SCAN relaxation in a fixed cell, 5 runs (10 atoms, 7×7×7 k-mesh): from 6 s (2 steps) to 12 s (4 steps) on 16 vCPUs (AMD EPYC), summing to 43 s.", "r²SCAN single point with band energies, 3 runs (10 atoms, 81 k-points, bands at 54 k-points): 9 to 12 s each on 4 vCPUs (AMD EPYC), summing to 33 s.", "Together these used 14 vCPU-minutes."]}}